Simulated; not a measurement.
{"formula": "BAs", "space_group": "F-43m", "property": "a dopant's or impurity's charge states, levels and formation energy", "of": {"defect": "Pd on B's site"}, "series": ["Guests on B's site in BAs (F-43m)", "Pd on B's site in different crystals"], "results": {"r²SCAN": {"method": {"name": "r²SCAN supercell at one k-point, searched from several starting structures in PBEsol, corrected for its size, and set against HSE06's band edges, with the energies of the states that are stable or nearly so from a larger supercell of 128 atoms at four k-points", "program": "VASP 6.6.1 for the supercells and the alignment of the band edges, and our DFT code for the host's permittivities, gap in HSE06 and competing phases, with our own scripts for the search, the relaxations and the size correction", "known_error": "As it's run here, against 33 measured levels of 4d and 5d metals on a site (21 in Si or Ge), this method was 0.18 eV off on average, or 14% of the gap (35% at worst), and mostly too high, where guessing mid-gap is 26% off. Any that it didn't find in the gap (5) count as at its edge. That passed our mark. The tests of the method as it's run here weren't blind: the calculation, and our rules for which values count, were refined after results on those cases had been seen, though nothing was fitted to them. Formation energies were checked only for 8 interstitial 3d metals in Si, and were 0.43 eV (16%) from measured ones on average, and mostly too low.", "formation_energies": "They are VASP's, all lowered by 0.03 eV, which is our DFT code's difference from it on single points at a charge of 0, each with its own elements. That is because VASP's PAW files here are lighter."}, "values": {"host_band_gap_in_HSE06_eV": 1.83, "stable_charges": [1, 0, -1], "transition_levels": [{"charges": "+1/0", "above_valence_band_eV": 0.63, "below_conduction_band_eV": 1.2}, {"charges": "0/-1", "above_valence_band_eV": 1.25, "below_conduction_band_eV": 0.58}], "formation_energy_with_fermi_level_at_valence_band_top_eV": {"+1": 3.06, "0": 3.69, "-1": 4.95, "-2": 7.17}, "formation_energy_with_fermi_level_in_mid_gap_eV": 3.69, "growth_for_these_energies": {"favours_the_defect": "most", "chemical_potentials_from_elements_at_0_K_eV": {"Pd": -1.03, "B": -0.24}, "in_equilibrium_with": ["the phases into which the crystal would decompose, in its place", "elemental As", "solid B₆As from the Materials Project", "solid PdAs₂ from the Materials Project"]}, "unpaired_electrons": {"+1": 0, "0": 1, "-1": 0}, "capture_of_a_carrier": {"check_of_the_relaxation_energy": {"method": "r²SCAN in VASP, on its own structures, corrected for each cell's size", "in_the_first_supercell_at_one_k_point_eV": 0.14, "in_128_atoms_with_four_k_points_eV": 0.06, "note": "With those four the defect's level is a partly filled band, which can hide a real Jahn–Teller distortion, so that cell's value may itself be too low."}, "doubt": "In r²SCAN a larger supercell with four k-points makes the relaxation energy 57% lower. With those four the defect's level is a partly filled band, which can hide a real Jahn–Teller distortion, so that cell's value may itself be too low. Neither cell's value is known to be right. This capture's own is the first cell's, so it and the distance, Huang–Rhys factor, barrier and emission that go with it can't be trusted. The zero-phonon line doesn't depend on it.", "charge_before": 1, "captures": "electron", "zero_phonon_line_eV": 1.2, "relaxation_energy_eV": 0.14, "mean_phonon_energy_meV": 46, "huang_rhys_factor": null, "classical_barrier_to_nonradiative_capture_eV": null, "emission_peak_if_radiative_eV": null, "emission_width_at_300_K_eV": null}}, "bader_charges": {"method": "Bader's partition of r²SCAN's density in our DFT code, on VASP's structures and spins, in units of e. They are usually much smaller than formal charges.", "by_the_cell's_charge": {"+1": {"guest": -0.23, "atom_that_it_replaces": 0.21, "nearest_neighbours": [{"element": "As", "count": 4, "mean_charge": -0.14, "in_the_perfect_crystal": -0.21}]}, "0": {"guest": -0.31, "atom_that_it_replaces": 0.21, "nearest_neighbours": [{"element": "As", "count": 4, "mean_charge": -0.16, "in_the_perfect_crystal": -0.21}]}, "−1": {"guest": -0.4, "atom_that_it_replaces": 0.21, "nearest_neighbours": [{"element": "As", "count": 4, "mean_charge": -0.16, "in_the_perfect_crystal": -0.21}]}}}, "second_code": {"method": "Our DFT code repeated the stable states in r²SCAN as single points on VASP's structures and spins, with its own PAW files and its own energies of the elements. It then searched each for a lower electronic state, with the spin free and the atoms held. The structures, the band edges, any change in a larger supercell and any hydrogen-like estimate are taken from the first calculation, so those aren't checked.", "levels_above_valence_band": {"(+1/0)": {"VASP_eV": 0.63, "dft_eV": 0.63, "difference_as_percent_of_the_gap": 0.1}, "(0/−1)": {"VASP_eV": 1.25, "dft_eV": 1.25, "difference_as_percent_of_the_gap": 0.0}}, "formation_energy_from_the_elements_in_mid_gap": {"VASP_eV": 2.94, "dft_eV": 2.91, "difference_as_percent": -0.9}, "search_by_charge": {"+1": "It found no state more than 0.05 eV lower.", "0": "It found no state more than 0.05 eV lower.", "−1": "It found no state more than 0.05 eV lower."}}, "g0w0": {"method": "Our DFT code ran G₀W₀ from r²SCAN, without spin–orbit coupling, on the host's own cell, with a k-mesh of 5×5×5, and on the defect's closed shells, with the supercell's 54 sites and one k-point. A closed shell's quasiparticle gives the level with the atoms held, and our own code corrects that for the cell's size, taking its charge as a point. VASP's energy of the relaxation that follows is added where an electron leaves, and subtracted where one arrives. A level that takes several electrons at once is the mean of its steps. These levels weren't converged in the cell's size or checked against measurements, and a d or f level can depend strongly on the functional from which G₀W₀ starts.", "host's_gap_eV": 2.01, "levels": {"(+1/0)": {"r²SCAN's_level_as_percent_of_HSE06's_gap": 35, "G₀W₀'s_level_above_its_valence_band_eV": 0.58, "as_percent_of_its_gap": 29, "steps": [{"from_charge": 1, "to_charge": 0, "G₀W₀'s_level_with_the_atoms_held_eV": 0.83, "r²SCAN's_relaxation_energy_eV": 0.14, "change_in_a_larger_supercell_eV": -0.1}]}, "(0/−1)": {"r²SCAN's_level_as_percent_of_HSE06's_gap": 68, "G₀W₀'s_level_above_its_valence_band_eV": 1.36, "as_percent_of_its_gap": 68, "steps": [{"from_charge": -1, "to_charge": 0, "G₀W₀'s_level_with_the_atoms_held_eV": 1.3, "r²SCAN's_relaxation_energy_eV": 0.12, "change_in_a_larger_supercell_eV": -0.05}]}}}}, "HSE06": {"method": {"name": "HSE06 supercell at one k-point, with the atoms relaxed from where r²SCAN left them after a search in PBEsol, and corrected for its size, with r²SCAN's changes of energy in a larger supercell of 128 atoms at four k-points", "program": "Our DFT code, after the semilocal runs in VASP 6.6.1, with our own scripts for the search, the relaxations and the size correction", "known_error": "As it's run here, against 33 measured levels of 4d and 5d metals on a site (21 in Si or Ge), this method was 0.12 eV off on average, or 10% of the gap (32% at worst), and mostly too high, where guessing mid-gap is 26% off. Any that it didn't find in the gap (6) count as at its edge. That passed our mark. The tests of the method as it's run here weren't blind: the calculation, and our rules for which values count, were refined after results on those cases had been seen, though nothing was fitted to them."}, "values": {"host_band_gap_eV": 1.83, "stable_charges": [1, 0, -1], "transition_levels": [{"charges": "+1/0", "above_valence_band_eV": 0.54, "below_conduction_band_eV": 1.29}, {"charges": "0/-1", "above_valence_band_eV": 1.15, "below_conduction_band_eV": 0.67}], "capture_of_a_carrier": {"check_of_the_relaxation_energy": {"method": "r²SCAN in VASP, on its own structures, corrected for each cell's size", "in_the_first_supercell_at_one_k_point_eV": 0.12, "in_128_atoms_with_four_k_points_eV": 0.06, "note": "With those four the defect's level is a partly filled band, which can hide a real Jahn–Teller distortion, so that cell's value may itself be too low."}, "doubt": "In r²SCAN a larger supercell with four k-points makes the relaxation energy 50% lower. With those four the defect's level is a partly filled band, which can hide a real Jahn–Teller distortion, so that cell's value may itself be too low. Neither cell's value is known to be right. This capture's own is the first cell's, so it and the distance, Huang–Rhys factor, barrier and emission that go with it can't be trusted. The zero-phonon line doesn't depend on it.", "charge_before": -1, "captures": "hole", "zero_phonon_line_eV": 1.15, "relaxation_energy_eV": 0.15, "mean_phonon_energy_meV": 46, "huang_rhys_factor": null, "classical_barrier_to_nonradiative_capture_eV": null, "emission_peak_if_radiative_eV": null, "emission_width_at_300_K_eV": null}}}, "DD-RSH-CAM": {"method": {"name": "DD-RSH-CAM supercell at one k-point, with the atoms relaxed from where r²SCAN left them after a search in PBEsol, and corrected for its size, with r²SCAN's changes of energy in a larger supercell of 128 atoms at four k-points", "program": "Our DFT code, after the semilocal runs in VASP 6.6.1, with our own scripts for the search, the relaxations and the size correction", "known_error": "As it's run here, against 31 measured levels of 4d and 5d metals on a site (21 in Si or Ge), this method was 0.17 eV off on average, or 13% of the gap (32% at worst), and mostly too high, where guessing mid-gap is 25% off. Any that it didn't find in the gap (6) count as at its edge. That passed our mark. It gave no value for 2 more. The tests of the method as it's run here weren't blind: the calculation, and our rules for which values count, were refined after results on those cases had been seen, though nothing was fitted to them."}, "values": {"host_band_gap_eV": 1.79, "stable_charges": [1, 0, -1], "transition_levels": [{"charges": "+1/0", "above_valence_band_eV": 0.59, "below_conduction_band_eV": 1.2}, {"charges": "0/-1", "above_valence_band_eV": 1.18, "below_conduction_band_eV": 0.61}], "capture_of_a_carrier": {"check_of_the_relaxation_energy": {"method": "r²SCAN in VASP, on its own structures, corrected for each cell's size", "in_the_first_supercell_at_one_k_point_eV": 0.12, "in_128_atoms_with_four_k_points_eV": 0.06, "note": "With those four the defect's level is a partly filled band, which can hide a real Jahn–Teller distortion, so that cell's value may itself be too low."}, "doubt": "In r²SCAN a larger supercell with four k-points makes the relaxation energy 50% lower. With those four the defect's level is a partly filled band, which can hide a real Jahn–Teller distortion, so that cell's value may itself be too low. Neither cell's value is known to be right. This capture's own is the first cell's, so it and the distance, Huang–Rhys factor, barrier and emission that go with it can't be trusted. The zero-phonon line doesn't depend on it.", "charge_before": -1, "captures": "hole", "zero_phonon_line_eV": 1.18, "relaxation_energy_eV": 0.15, "mean_phonon_energy_meV": 46, "huang_rhys_factor": null, "classical_barrier_to_nonradiative_capture_eV": null, "emission_peak_if_radiative_eV": null, "emission_width_at_300_K_eV": null}}}}, "agreement": "The functionals r²SCAN, HSE06 and DD-RSH-CAM agree that this defect can turn positive (a donor level) or negative (an acceptor level), and that it is stable at a charge of +1, 0 and −1. A level counts here however deep it is, and needn't dope the crystal. Of the levels that can be compared, (0/−1) differs most: r²SCAN, HSE06 and DD-RSH-CAM put it 68%, 63% and 66% of the way up their gaps, and differ by 5% of the gap. These results aren't independent: the hybrids start from r²SCAN's structures and spins, or from each other's, and try no other charge, and r²SCAN takes HSE06's band edges.", "formation_energy_from_the_elements_in_mid_gap": {"about": "The guest comes from its element at 0 K, and any atom that it replaces returns to its own, so no compound limits their chemical potentials. The Fermi level is in the middle of HSE06's gap, and each method has its own lowest charge there. The elements have r²SCAN's structures and magnetic orders in each method, but for weak moments and moves worth under 0.05 eV, and any change that r²SCAN found in a larger supercell is added in each. Unless it's noted otherwise, the r²SCAN and rev-vdW-DF2 values are VASP's, shifted by our DFT code's difference from it on single points in r²SCAN. The HSE06 value comes from the same code and supercells as its levels, with no dispersion forces. The rev-vdW-DF2 value comes from single points in VASP on r²SCAN's structures and spins, at each charge within 0.5 eV of the lowest in r²SCAN. HSE06's and rev-vdW-DF2's formation energies haven't been checked against measurements. HSE06's value rests on elemental Pd, and a hybrid is poorly suited to a metal with partly filled d bands.", "r²SCAN": {"program": "VASP, shifted towards our DFT code", "charge": 0, "energy_eV": 2.91}, "HSE06": {"program": "our DFT code", "charge": 0, "energy_eV": 2.76, "by_charge_with_fermi_level_at_valence_band_top_eV": {"+1": 2.21, "0": 2.76, "−1": 3.91}}, "rev-vdW-DF2": {"program": "VASP, shifted towards our DFT code", "charge": 0, "energy_eV": 2.87}, "agreement": {"on_the_sign": "they agree", "spread_eV": 0.15, "spread_as_percent_of_the_mean_size": 5}}, "explaining_quantities": {"about": "These are for the first supercell, and the charges that came out stable, except those whose energy is only an estimate. Each functional relaxes from the last one's structure, and stops once it's predicted to gain under 8 meV more (16 in r²SCAN, after its first step), so distances may be a few hundredths of an Å off its own minimum, or still the last one's. One k-point can split bonds that should be equal, by as much as 6% for a soft centre in a narrow gap, and so a splitting of that size doesn't show a real distortion. A guest's move off its site may be false too. Orbitals are Kohn–Sham ones at the supercell's one k-point, which misses the band edges, and count from that functional's own valence-band top with no correction for the cell's charge, so they aren't transition levels. The nearest atoms needn't all be bonded.", "host_band_edges_on_r²SCAN's_structure_with_the_mean_potentials_aligned": {"r²SCAN": {"valence_band_top_eV": 0.0, "conduction_band_bottom_eV": 1.37}, "HSE06": {"valence_band_top_eV": -0.3, "conduction_band_bottom_eV": 1.52}}, "host_static_permittivity_in_r²SCAN_principal_values": [9.4, 9.4, 9.4], "r²SCAN": {"moments_and_shares": "within VASP's atomic spheres", "nearest_atoms_of_the_replaced_atom_Å": {"As": [2.07, 2.07, 2.08, 2.08]}, "by_charge": {"+1": {"no_atom_moved_in_this_functional": true, "nearest_atoms_Å": {"As": [2.27, 2.27, 2.36, 2.37]}, "guest_off_its_site_Å": 0.29, "largest_move_of_a_host_atom_Å": 0.37, "the_cell's_moment_μB": 0, "highest_filled_orbital": {"eV": -0.36, "percent_on_the_guest": 27}, "lowest_empty_orbital": {"eV": 0.7, "percent_on_the_guest": 34}}, "0": {"no_atom_moved_in_this_functional": true, "nearest_atoms_Å": {"As": [2.28, 2.28, 2.32, 2.33]}, "guest_off_its_site_Å": 0.22, "largest_move_of_a_host_atom_Å": 0.33, "the_cell's_moment_μB": 1, "moment_on_the_guest_μB": 0.27, "highest_filled_orbital": {"eV": 0.55, "percent_on_the_guest": 34}, "lowest_empty_orbital": {"eV": 0.91, "percent_on_the_guest": 37}}, "-1": {"no_atom_moved_in_this_functional": true, "nearest_atoms_Å": {"As": [2.28, 2.28, 2.29, 2.29]}, "guest_off_its_site_Å": 0.15, "largest_move_of_a_host_atom_Å": 0.29, "the_cell's_moment_μB": 0, "highest_filled_orbital": {"eV": 0.78, "percent_on_the_guest": 37}, "lowest_empty_orbital": {"eV": 1.4, "percent_on_the_guest": 36}}}}, "HSE06": {"moments_and_shares": "Hirshfeld's and Voronoi's, in our DFT code", "nearest_atoms_of_the_replaced_atom_Å": {"As": [2.07, 2.07, 2.08, 2.08]}, "by_charge": {"+1": {"no_atom_moved_in_this_functional": true, "nearest_atoms_Å": {"As": [2.27, 2.27, 2.36, 2.37]}, "guest_off_its_site_Å": 0.29, "largest_move_of_a_host_atom_Å": 0.37, "the_cell's_moment_μB": 0, "highest_filled_orbital": {"eV": -0.39, "percent_on_the_guest": 16}, "lowest_empty_orbital": {"eV": 1.16, "percent_on_the_guest": 23}}, "0": {"nearest_atoms_Å": {"As": [2.29, 2.29, 2.33, 2.33]}, "guest_off_its_site_Å": 0.21, "largest_move_of_a_host_atom_Å": 0.33, "the_cell's_moment_μB": 1, "moment_on_the_guest_μB": 0.28, "highest_filled_orbital": {"eV": 0.51, "percent_on_the_guest": 22}, "lowest_empty_orbital": {"eV": 1.38, "percent_on_the_guest": 25}}, "-1": {"nearest_atoms_Å": {"As": [2.27, 2.27, 2.3, 2.3]}, "guest_off_its_site_Å": 0.12, "largest_move_of_a_host_atom_Å": 0.29, "the_cell's_moment_μB": 0, "highest_filled_orbital": {"eV": 0.7, "percent_on_the_guest": 23}, "lowest_empty_orbital": {"eV": 1.9, "percent_on_the_guest": 26}}}}, "DD-RSH-CAM": {"moments_and_shares": "Hirshfeld's and Voronoi's, in our DFT code", "nearest_atoms_of_the_replaced_atom_Å": {"As": [2.07, 2.07, 2.08, 2.08]}, "by_charge": {"+1": {"no_atom_moved_in_this_functional": true, "nearest_atoms_Å": {"As": [2.27, 2.27, 2.36, 2.37]}, "guest_off_its_site_Å": 0.29, "largest_move_of_a_host_atom_Å": 0.37, "the_cell's_moment_μB": 0, "highest_filled_orbital": {"eV": -0.37, "percent_on_the_guest": 16}, "lowest_empty_orbital": {"eV": 1.24, "percent_on_the_guest": 22}}, "0": {"nearest_atoms_Å": {"As": [2.28, 2.29, 2.33, 2.33]}, "guest_off_its_site_Å": 0.22, "largest_move_of_a_host_atom_Å": 0.34, "the_cell's_moment_μB": 1, "moment_on_the_guest_μB": 0.28, "highest_filled_orbital": {"eV": 0.52, "percent_on_the_guest": 20}, "lowest_empty_orbital": {"eV": 1.45, "percent_on_the_guest": 24}}, "-1": {"nearest_atoms_Å": {"As": [2.27, 2.27, 2.3, 2.3]}, "guest_off_its_site_Å": 0.12, "largest_move_of_a_host_atom_Å": 0.29, "the_cell's_moment_μB": 0, "highest_filled_orbital": {"eV": 0.69, "percent_on_the_guest": 22}, "lowest_empty_orbital": {"eV": 1.98, "percent_on_the_guest": 25}}}}}, "structure": {"host": {"relaxed_in": "r²SCAN", "relaxed_by": "our DFT code", "cell": {"a": 4.784}, "sites": [["B", "4a", 0, 0, 0], ["As", "4c", 0.25, 0.25, 0.25]], "starting_structure": "a measured one from the Crystallography Open Database"}, "defect_in_r²SCAN": {"supercell_vectors_Å": [[-7.177, 0.0, 7.177], [0.0, 7.177, 7.177], [-7.177, 7.177, 0.0]], "the_16_nearest_atoms_from_the_guest_by_charge_Å": {"+1": [["As", 1.44, -1.46, -0.97], ["As", -1.44, 1.46, -0.97], ["As", -1.27, -1.27, 1.54], ["As", 1.27, 1.27, 1.54], ["B", -2.42, 0.02, -2.1], ["B", 2.42, -0.02, -2.1], ["B", 0.03, -2.43, -2.11], ["B", -0.03, 2.44, -2.11], ["B", -2.4, -2.4, 0.24], ["B", 2.4, 2.4, 0.24], ["B", -2.47, 2.48, 0.34], ["B", 2.47, -2.47, 0.34], ["B", -2.39, 0.02, 2.66], ["B", 2.39, -0.02, 2.66], ["B", 0.02, -2.39, 2.66], ["B", -0.01, 2.39, 2.66]], "0": [["As", 1.41, -1.42, -1.09], ["As", -1.41, 1.42, -1.09], ["As", -1.24, -1.25, 1.51], ["As", 1.24, 1.25, 1.51], ["B", -2.42, 0.02, -2.19], ["B", 2.42, -0.02, -2.19], ["B", 0.02, -2.43, -2.2], ["B", -0.02, 2.43, -2.2], ["B", -2.38, -2.38, 0.19], ["B", 2.38, 2.38, 0.19], ["B", -2.44, 2.45, 0.24], ["B", 2.44, -2.45, 0.24], ["B", -2.39, 0.01, 2.61], ["B", 2.39, -0.01, 2.61], ["B", 0.01, -2.4, 2.62], ["B", -0.01, 2.4, 2.62]], "-1": [["As", -1.35, 1.39, -1.21], ["As", 1.37, -1.37, -1.2], ["As", -1.21, -1.23, 1.5], ["As", 1.22, 1.24, 1.49], ["B", -2.41, 0.03, -2.29], ["B", -2.34, -2.35, 0.15], ["B", 0.03, -2.42, -2.29], ["B", 2.43, -0.02, -2.29], ["B", -0.01, 2.43, -2.29], ["B", 2.37, 2.37, 0.15], ["B", -2.4, 2.43, 0.13], ["B", 2.42, -2.41, 0.13], ["B", -2.38, 0.01, 2.57], ["B", 2.4, 0.0, 2.56], ["B", 0.02, -2.4, 2.58], ["B", 0.0, 2.41, 2.57]]}}}, "notes": {"on all the methods": ["Charges from +1 to −3 were calculated, in a supercell of 54 atoms whose images lie 10.1 Å apart. There, at one mean-value k-point, away from Γ, VASP relaxed 35 defect structures with PBEsol, and then, with r²SCAN, the best at each charge that the defect held. A relaxation stops, often at its first step in the second functional, once it is predicted to gain under 4 meV more in the first or 8 meV in the second (16 after its first step), and that gain is counted. One that runs out of steps may have up to 50 meV left. The size correction (after Kumagai and Oba) uses a static permittivity of 9.4. Of the structures in PBEsol, 16 began from random distortions, at charges of +1, 0, −1 and −2. Where PBEsol left other forms near the best there, the lowest few were relaxed in r²SCAN too. That stage found no clearly lower state that is counted.", "Only the nearest neighbours are listed, so longer bonds may be left out.", "Every value leaves out spin–orbit coupling, which in r²SCAN narrows the host's gap by 0.07 eV (5%).", "The host was relaxed with its symmetry kept. On a coarser k-mesh that both codes took, VASP's gap with the supercell's PAW files differs from our DFT code's in HSE06 by +0.004 eV (+0.2%), and in DD-RSH-CAM by +0.047 eV (+2.6%). The conduction-band bottom is set by our DFT code's gap, so depths below it from VASP's cells would change by as much against VASP's own.", "DD-RSH-CAM's share of exact exchange comes from the electronic permittivity in r²SCAN, and wasn't made self-consistent. Fitted to the screening in the random-phase approximation on r²SCAN's bands, its inverse range is 1.37 Å⁻¹.", "The search can still miss a lower structure. In 91 settled defects of a random sample, twelve further random starting structures at each charge that they held lowered the least energy at some Fermi level by over 0.1 eV in 11, in r²SCAN's first supercell. The median of those falls was 0.4 eV (17% of the gap), and the largest 1.9 eV. Counting unstable charges too, 27 of 424 states fell by over 0.1 eV. This record's values include no such further random structures.", "To scale any error here, 0.1 eV is 5.5% of this crystal's gap in HSE06. The tests and other runs of ours that the methods' notes cite mostly used earlier builds of the programs."], "on r²SCAN": ["Aligned by the mean electrostatic potential, HSE06's valence-band top lies 0.30 eV below r²SCAN's, and its conduction-band bottom 0.15 eV above r²SCAN's, whose gap is 1.37 eV with the supercell's settings. Unless it is said below, a deep level stays put while those edges move, so its depth changes by that edge's shift.", "With r²SCAN, VASP also relaxed the states that are stable or nearly so in a larger supercell, of 128 atoms whose images lie 13.5 Å apart, and corrected them likewise. That changed their energies by +0.26 eV at +1, +0.16 eV at 0 and +0.11 eV at −1. In that cell they and the perfect crystal were last relaxed with four k-points in place of one, which by itself changed their energies by up to 0.23 eV. One more state was run in that cell, but at a charge of 0 in a form that isn't r²SCAN's stable one, not every run there finished and came to rest, so its energy is less sure. The results include those changes, while the structures and the relaxation that follows a capture are the first cell's. Any other charge takes the change of the nearest one that was repeated. Counting from the valence-band top, the first cell alone gave (+1/0) at 0.74 eV; (0/−1) at 1.31 eV. A still larger cell might move (+1/0) and the formation energy by up to as much again, either way.", "At a charge of −1, it has 4 As at 2.28 Å, where B had 4 As at 2.07 Å. At a charge of 0, with one unpaired electron and 38% of the atoms' spin on one Pd, it has 4 As at 2.28 to 2.33 Å, where B had 4 As at 2.07 Å. At a charge of +1, it has 4 As at 2.27 to 2.37 Å, where B had 4 As at 2.07 Å, and lies 0.3 Å off the site.", "These energies put the crystal 23 meV per atom above its competing phases of other formulas, which is within the functional's error, so it is taken as level with them, which narrows the chemical potentials' range or fixes them.", "At a charge of +1 the defect can capture an electron from the conduction-band bottom, which frees 1.20 eV. The atoms then move, by 1.5 amu^½ Å in mass-weighted distance, and give 0.14 eV to phonons. By the forces that set off that motion, the phonons' mean energy is 46 meV. Any error in HSE06's gap passes into these energies. This isn't the light of a transition within Pd's own d or f shells, which wasn't calculated. In our tests of an earlier version of this method in GaN, emission peaks were 0.15 to 0.9 eV too low, or 4 to 26% of its gap. In r²SCAN a larger supercell with four k-points makes the relaxation energy 57% lower. With those four the defect's level is a partly filled band, which can hide a real Jahn–Teller distortion, so that cell's value may itself be too low. Neither cell's value is known to be right. This capture's own is the first cell's, so it and the distance, Huang–Rhys factor, barrier and emission that go with it can't be trusted. The zero-phonon line doesn't depend on it.", "Where Pd has a partly filled d or f shell, its levels are less sure, since r²SCAN misplaces such a shell.", "With the Fermi level at the valence-band top, the formation energy is 10.18 eV at a charge of −3. By these runs that charge is never stable, and in a larger cell the defect may not keep it.", "The chemical potentials rest on energies at 0 K in r²SCAN, by our DFT code, of the elements, the host and any competing phases, each relaxed within its symmetry and searched for lower magnetic states in small cells. Those phases were picked from lists of known and predicted crystals by earlier calculations and learned potentials' estimates, so one may have been missed. Unmeasured cells that seem to be only the host with a little of the guest weren't counted."], "on HSE06": ["Our DFT code then relaxed the perfect cell and eight of the defect's structures in HSE06, on the same lattice. The perfect cell's atoms hardly moved. The valence-band top is the perfect cell's highest level, moved by HSE06's step from its k-point to the true top, and the gap of 1.8 eV is HSE06's by our DFT code.", "At each structure's end our DFT code searched for a lower electronic state, with the net spin free. The atoms were held in that search, so it can miss a state that is lower only once they have moved. For the states that count it found none more than 0.03 eV lower.", "With r²SCAN, VASP also relaxed the states that are stable or nearly so in a larger supercell, of 128 atoms whose images lie 13.5 Å apart, and corrected them likewise. That changed their energies by +0.26 eV at +1, +0.16 eV at 0 and +0.11 eV at −1. In that cell they and the perfect crystal were last relaxed with four k-points in place of one, which by itself changed their energies by up to 0.23 eV. One more state was run in that cell, but at a charge of 0 in a form that isn't r²SCAN's stable one, not every run there finished and came to rest, so its energy is less sure. HSE06 wasn't run in that cell, and its energies at those charges are given the same changes. A still larger cell might move a level by up to as much again, either way. Any other charge takes the change of the nearest one that was repeated.", "As the Fermi level rises through the gap, the defect's charge goes from +1 to 0, then −1. (+1/0) lies 0.54 eV above the valence-band top and 1.29 eV below the conduction-band bottom. (0/−1) lies 1.15 eV above the valence-band top and 0.67 eV below the conduction-band bottom.", "Counting from the valence-band top, the study from r²SCAN's energies, in the same gap, has (+1/0) at 0.63 eV; (0/−1) at 1.25 eV.", "At a charge of −1, it has 4 As at 2.27 to 2.30 Å, where B had 4 As at 2.07 Å. At a charge of 0, with one unpaired electron, it has 4 As at 2.29 to 2.33 Å, where B had 4 As at 2.07 Å. At a charge of +1, it has 4 As at 2.27 to 2.37 Å, where B had 4 As at 2.07 Å, and lies 0.3 Å off the site.", "The defect's own relaxation in HSE06 gained 0.00 eV at +1, 0.22 eV at 0, 0.01 eV at −1, 0.01 eV at −2 and 0.02 eV at −3.", "At a charge of −1 the defect can capture a hole from the valence-band top, which frees 1.15 eV. The atoms then move, by 1.8 amu^½ Å in mass-weighted distance, and give 0.15 eV to phonons. By the forces that set off that motion, the phonons' mean energy is 46 meV. Any error in HSE06's gap passes into these energies. This isn't the light of a transition within Pd's own d or f shells, which wasn't calculated. This hybrid's light, as it's calculated here, wasn't checked against measurement. In r²SCAN a larger supercell with four k-points makes the relaxation energy 50% lower. With those four the defect's level is a partly filled band, which can hide a real Jahn–Teller distortion, so that cell's value may itself be too low. Neither cell's value is known to be right. This capture's own is the first cell's, so it and the distance, Huang–Rhys factor, barrier and emission that go with it can't be trusted. The zero-phonon line doesn't depend on it.", "Where Pd has a partly filled d or f shell, its levels are less sure, since its starting structures and spins come from semilocal functionals, and a hybrid too can misplace such a shell."], "on DD-RSH-CAM": ["Our DFT code then relaxed the perfect cell and eight of the defect's structures in DD-RSH-CAM, on the same lattice. The perfect cell's atoms hardly moved. The valence-band top is the perfect cell's highest level, moved by DD-RSH-CAM's step from its k-point to the true top, and the gap of 1.8 eV is DD-RSH-CAM's by our DFT code. DD-RSH-CAM's share of exact exchange falls from 100% at short range to 11% at long range, which is the inverse of the crystal's electronic permittivity, and is half way between at 0.3 Å.", "At each structure's end our DFT code searched for a lower electronic state, with the net spin free. The atoms were held in that search, so it can miss a state that is lower only once they have moved. For the states that count it found none more than 0.03 eV lower.", "With r²SCAN, VASP also relaxed the states that are stable or nearly so in a larger supercell, of 128 atoms whose images lie 13.5 Å apart, and corrected them likewise. That changed their energies by +0.26 eV at +1, +0.16 eV at 0 and +0.11 eV at −1. In that cell they and the perfect crystal were last relaxed with four k-points in place of one, which by itself changed their energies by up to 0.23 eV. One more state was run in that cell, but at a charge of 0 in a form that isn't r²SCAN's stable one, not every run there finished and came to rest, so its energy is less sure. DD-RSH-CAM wasn't run in that cell, and its energies at those charges are given the same changes. A still larger cell might move a level by up to as much again, either way. Any other charge takes the change of the nearest one that was repeated.", "As the Fermi level rises through the gap, the defect's charge goes from +1 to 0, then −1. (+1/0) lies 0.59 eV above the valence-band top and 1.20 eV below the conduction-band bottom. (0/−1) lies 1.18 eV above the valence-band top and 0.61 eV below the conduction-band bottom.", "Counting from the valence-band top, the study from r²SCAN's energies, in HSE06's gap of 1.8 eV, has (+1/0) at 0.63 eV; (0/−1) at 1.25 eV. That puts (+1/0) 1.20 eV and (0/−1) 0.58 eV below HSE06's conduction-band bottom.", "At a charge of −1, it has 4 As at 2.27 to 2.30 Å, where B had 4 As at 2.07 Å. At a charge of 0, with one unpaired electron, it has 4 As at 2.28 to 2.33 Å, where B had 4 As at 2.07 Å. At a charge of +1, it has 4 As at 2.27 to 2.37 Å, where B had 4 As at 2.07 Å, and lies 0.3 Å off the site.", "The defect's own relaxation in DD-RSH-CAM gained 0.00 eV at +1, 0.22 eV at 0, 0.01 eV at −1, 0.01 eV at −2 and 0.01 eV at −3.", "At a charge of −1 the defect can capture a hole from the valence-band top, which frees 1.18 eV. The atoms then move, by 1.8 amu^½ Å in mass-weighted distance, and give 0.15 eV to phonons. By the forces that set off that motion, the phonons' mean energy is 46 meV. Any error in DD-RSH-CAM's gap passes into these energies. This isn't the light of a transition within Pd's own d or f shells, which wasn't calculated. This hybrid's light, as it's calculated here, wasn't checked against measurement. In r²SCAN a larger supercell with four k-points makes the relaxation energy 50% lower. With those four the defect's level is a partly filled band, which can hide a real Jahn–Teller distortion, so that cell's value may itself be too low. Neither cell's value is known to be right. This capture's own is the first cell's, so it and the distance, Huang–Rhys factor, barrier and emission that go with it can't be trusted. The zero-phonon line doesn't depend on it.", "Where Pd has a partly filled d or f shell, its levels are less sure, since its starting structures and spins come from semilocal functionals, and a hybrid too can misplace such a shell."]}, "run_times": ["HSE06 single point, with a search for lower states, in our DFT code, 2 runs (54 atoms): 106 to 434 s each on 8 vCPUs (AMD EPYC, Intel Xeon).", "HSE06 relaxation, with a search for lower states, in our DFT code, 9 runs (54 atoms): 50 to 1,742 s each on 8 vCPUs (AMD EPYC, Intel Xeon).", "HSE06 band edges of the host in our DFT code (2 atoms): 7 s on 16 vCPUs (AMD EPYC).", "DD-RSH-CAM single point, with a search for lower states, in our DFT code, 2 runs (54 atoms): 122 to 322 s each on 8 vCPUs (AMD EPYC).", "DD-RSH-CAM relaxation, with a search for lower states, in our DFT code, 9 runs (54 atoms): 62 to 2,731 s each on 8 vCPUs (AMD EPYC, Intel Xeon).", "DD-RSH-CAM band edges of the host in our DFT code (2 atoms): 8 s on 16 vCPUs (AMD EPYC).", "HSE06 single point of a reference in our DFT code, 2 runs (1 to 12 atoms): 12 to 17 s each on 8 vCPUs (AMD EPYC).", "r²SCAN single point, with a search for lower states, in our DFT code, 4 runs (54 atoms): 40 to 138 s each on 8 vCPUs (AMD EPYC, Intel Xeon).", "r²SCAN single point of a reference in our DFT code, 2 runs (1 to 12 atoms): 3 s each on 8 vCPUs (AMD EPYC).", "G₀W₀ of the host in our DFT code (2 atoms): 21 s on 16 vCPUs (Intel Xeon).", "G₀W₀ of a doped supercell in our DFT code, 2 runs (54 atoms): 34 to 37 s each on 16 vCPUs (AMD EPYC)."]}